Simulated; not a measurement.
{"formula": "Ba2SnGeSe5", "space_group": "Cmc2_1", "property": "electric field gradients and quadrupole couplings", "method": {"name": "r²SCAN+rVV10", "program": "dft", "known_error": "In our tests on 74 crystals, 83 quadrupole couplings of various elements lay typically 10% from the measured ones, and within 25% four times in five, though small ones can be far off."}, "notes": ["The gradients are for atoms at rest. Vzz is the tensor's principal value of largest size. A coupling is the size of eQVzz/h, for the isotope's tabulated quadrupole moment Q (Stone, IAEA, INDC(NDS)-0833, 2021). A site's number counts its element's sites in the structure's order.", "Spin–orbit coupling is left out, which can move the gradients at and beside Sn. In our tests it moved some heavy elements' by next to nothing, and Bi's in Bi₂Se₃ by over half."], "caution": "Some of these results are doubtful; see the notes after them.", "values": {"sites": {"Ba1": {"Vzz_1e21_V_per_m2": -3.95, "asymmetry": 0.64, "Vzz_axis": "at 60° to its shortest bond (to Se)", "isotope": "137Ba", "quadrupole_coupling_size_MHz": 22.6, "highest_NQR_line_MHz": 12.0}, "Ba2": {"Vzz_1e21_V_per_m2": -5.45, "asymmetry": 0.92, "Vzz_axis": "along a", "isotope": "137Ba", "quadrupole_coupling_size_MHz": 31.1, "highest_NQR_line_MHz": 17.6}, "Sn": {"Vzz_1e21_V_per_m2": -9.0, "asymmetry": 0.11}, "Ge": {"Vzz_1e21_V_per_m2": -4.81, "asymmetry": 0.96, "isotope": "73Ge", "quadrupole_coupling_size_MHz": 22.8, "highest_NQR_line_MHz": 3.5}, "Se1": {"Vzz_1e21_V_per_m2": 38.3, "asymmetry": 0.62}, "Se2": {"Vzz_1e21_V_per_m2": -18.5, "asymmetry": 0.23}, "Se3": {"Vzz_1e21_V_per_m2": 25.5, "asymmetry": 0.05}, "Se4": {"Vzz_1e21_V_per_m2": 22.0, "asymmetry": 0.15}, "Se5": {"Vzz_1e21_V_per_m2": 33.4, "asymmetry": 0.01}}}, "structure": {"cell": {"a": 4.332, "b": 18.647, "c": 13.192}, "sites": [["Ba", "4a", 0, 0.1196, 0], ["Ba", "4a", 0, 0.1276, 0.3554], ["Sn", "4a", 0, 0.205, 0.6502], ["Ge", "4a", 0, 0.4432, 0.263], ["Se", "4a", 0, 0.0267, 0.6765], ["Se", "4a", 0, 0.2942, 0.0089], ["Se", "4a", 0, 0.3204, 0.3149], ["Se", "4a", 0, 0.3472, 0.6759], ["Se", "4a", 0, 0.4963, 0.9205]], "relaxed_in": "r²SCAN+rVV10", "starting_structure": "a calculated one from the Alexandria database"}, "ground_state": {"method": "r²SCAN+rVV10", "program": "dft", "energy_above_hull_meV_per_atom": 52, "magnetic_order": "none"}, "notes_on_the_results": {"notes": ["At Sn, Ge, Se1, Se2, Se3, Se4 and Se5, a coarser mesh of k-points may change the gradient by up to a quarter, or by 0.04 × 10²¹ V/m² where it is small.", "Where the asymmetry is near 1, Vzz's sign and axis say little."]}, "run_times": {"this_property": ["r²SCAN+rVV10 single point with electric field gradients, 2 runs (18 atoms): 54 s (180 k-points) and 77 s (432 k-points) on 16 vCPUs (AMD EPYC)."]}}